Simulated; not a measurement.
{"formula": "Ca3Ga2Sb4", "space_group": "Pnnm", "property": "relaxed structure and formation energy", "method": {"name": "r²SCAN+rVV10", "program": "dft"}, "notes": ["A learned potential took the relaxation's first steps, and DFT finished it. No distortion of lower symmetry was looked for, except any that an order of spins or orbitals brings, so the crystal may be unstable against one.", "The values with spin–orbit coupling rest on a further run, with no atom moved. All the others leave it out.", "The hull is built from a list of measured and predicted phases of these elements, in the same method. Most of those were relaxed by a learned potential and then loosely by DFT, which in a few left the potential's cell as it was.", "A label such as Ca1 counts that element's sites, in the structure's order.", "The formation energy is relative to fcc Ca, α-Ga and rhombohedral Sb."], "caution": "Some of these results are doubtful; see the notes after them.", "structure": {"cell": {"a": 6.851, "b": 16.795, "c": 4.486}, "sites": [["Ca", "2a", 0, 0, 0], ["Ca", "4g", 0.2765, 0.1945, 0], ["Ga", "4g", 0.1425, 0.4107, 0], ["Sb", "4g", 0.2308, 0.8306, 0], ["Sb", "4g", 0.2409, 0.5663, 0]], "relaxed_in": "r²SCAN+rVV10", "before_relaxation": {"source": "a calculated one from the Alexandria database", "space_group": "Pnnm", "cell": {"a": 6.887, "b": 16.892, "c": 4.582}, "sites": [["Ca", "2a", 0, 0, 0], ["Ca", "4g", 0.2785, 0.1945, 0], ["Ga", "4g", 0.1432, 0.4104, 0], ["Sb", "4g", 0.2286, 0.83, 0], ["Sb", "4g", 0.2454, 0.5673, 0]]}}, "values": {"formation_energy_eV_per_atom": -0.789, "energy_above_hull_meV_per_atom": 30, "cohesive_energy_eV_per_atom": 3.44, "band_gap_eV": 0.0, "states_at_fermi_level_per_eV_per_atom": 0.015, "unenhanced_sommerfeld_coefficient_mJ_per_K2_per_mol_of_atoms": 0.04, "density_g_per_cm3": 4.8, "volume_Å3_per_atom": 28.68, "magnetic_order": "none", "formation_energy_with_spin_orbit_eV_per_atom": -0.79, "band_gap_with_spin_orbit_eV": 0.0, "states_at_fermi_level_with_spin_orbit_per_eV_per_atom": 0.02, "dimensions_of_bonding": 3, "is_polar": false, "nearest_neighbours_Å": {"Ga–Sb": 2.66, "Ca–Sb": 3.07}, "neighbours": {"Ca1": "6 Sb (4 at 3.07 and 2 at 3.25 Å) and 4 Ga at 3.64 Å", "Ca2": "6 Sb at 3.11 to 3.50 Å", "Ga": "4 Sb (1 at 2.66, 1 at 2.70 and 2 at 2.76 Å), 1 Ga at 3.58 Å and 5 Ca (2 at 3.64, 1 at 3.75 and 2 at 3.80 Å)", "Sb1": "2 Ga at 2.76 Å (109° apart) and 5 Ca at 3.20 to 3.50 Å", "Sb2": "2 Ga at 2.66 and 2.70 Å (84° apart) and 4 Ca (2 at 3.07 and 2 at 3.11 Å)"}, "shortest_distances_of_other_pairs_Å": {"Ca–Ca": 3.78, "Sb–Sb": 3.98}, "lowest_mixture_of_other_formulas": [{"formula": "Ca5Ga2Sb6", "space_group": "Pbam", "share_of_atoms": 0.722, "formation_energy_eV_per_atom": -0.92, "structure_is_from": "the Materials Project"}, {"formula": "CaGaSb", "space_group": "Cmcm", "share_of_atoms": 0.167, "formation_energy_eV_per_atom": -0.79, "structure_is_from": "Alexandria"}, {"formula": "GaSb", "space_group": "F-43m", "share_of_atoms": 0.111, "formation_energy_eV_per_atom": -0.206, "structure_is_from": "the Materials Project"}], "energy_above_that_mixture_meV_per_atom": 30}, "notes_on_the_results": {"notes": ["The states at the Fermi level are averaged over about 0.1 eV. The mesh of k-points doesn't resolve so few, so they and the Sommerfeld coefficient are only rough.", "Another structure of this formula, one built by analogy with a form of Ca₃Ga₂P₄, in space group C2/c, lies 19 meV per atom above the crystal.", "No moments survive from a start with parallel spins.", "It has no gap, as the valence and conduction bands overlap, by at least 0.06 eV.", "With spin–orbit coupling it has no gap, as the valence and conduction bands overlap by at least 0.10 eV. Without it there is none, as they overlap by at least 0.06 eV. The two overlaps come from different k-points, so a change in them needn't all be the coupling's.", "Its bands, in r²SCAN+rVV10, touch or overlap only slightly, and that functional can close a real gap."], "on_the_method": {"known_error": "On compounds with a large volume per atom in our tests, it missed measured formation enthalpies by 0.06 eV per atom and volumes by 1.7% on average. Its competing phases and elements may have used any of our builds. Put on one zero, their energies agreed within 0.13 meV per atom in nine of ten, but about one magnetic run in fifty ended in another state."}}, "run_times": {"relaxation_and_ground_state": ["The learned potential PET-MAD, first guess at the structure, which DFT may not use (18 atoms): 15 s on 4 vCPUs (AMD EPYC).", "r²SCAN+rVV10 single point (18 atoms, 24 k-points, spin-polarised): 36 s on 4 vCPUs (Intel Xeon).", "r²SCAN+rVV10 single point, 3 runs (18 atoms): from 7 s (80 k-points, light settings) to 19 s (216 k-points) on 16 vCPUs, summing to 34 s.", "r²SCAN+rVV10 relaxation (18 atoms, 84 k-points, 6 steps): 15 s on 16 vCPUs (AMD EPYC).", "r²SCAN+rVV10 single point with band energies, 3 runs (18 atoms, 100 k-points): from 13 s (bands at 14 k-points) to 32 s (bands at 114 k-points) on 16 vCPUs (Intel Xeon), summing to 63 s.", "r²SCAN+rVV10 single point with density of states (18 atoms, 50 k-points, 400-point k-mesh for the density of states): 15 s on 16 vCPUs (AMD EPYC).", "r²SCAN+rVV10+SOC single point with density of states (18 atoms, 50 k-points, 400-point k-mesh for the density of states): 59 s on 16 vCPUs (AMD EPYC).", "r²SCAN+rVV10+SOC single point with band energies (18 atoms, 50 k-points, bands at 14 k-points): 49 s on 16 vCPUs (Intel Xeon).", "Together these used 66 vCPU-minutes."]}}